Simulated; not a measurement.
{"formula": "V(PO4)F", "space_group": "P-1", "property": "magnetic ordering temperature, exchange couplings and magnons", "method": {"name": "r²SCAN+U (U = 1 eV on V) fit to collinear orders' energies, with a classical Monte Carlo", "program": "The DFT code and UppASD 6.0.2", "known_error": "On oxides and fluorides with a U it was mostly too low, and came within a quarter of the measured ordering temperature for 7 of 9 in our first test but only 1 of 11 in a second, where it gave 0.1 to 2 times the measured one, and it was far too high for a ferromagnetic iodide."}, "notes": ["These values belong to the calculated collinear order, which may well not be the real one, and another order would have others.", "The couplings are from the energies of collinear orders, with the relaxed crystal held. 22 runs were made, in cells of up to 28 atoms. The k-meshes have 72 to 144 points.", "The Curie–Weiss temperature is much rougher than an ordering temperature, and can have the wrong sign where couplings compete.", "A coupling's neighbours are the number of such pairs that an atom of its first site has, on average.", "With the same couplings, quantum spins S would have mean-field and Curie–Weiss temperatures (S + 1)/S times as large as these classical ones.", "With a U the couplings and magnons may still be too strong. Classical spins order too low, which can hide that in the temperature.", "An element's sites are numbered as they come in the structure.", "The remaining notes are on the crystal's structure and ground state.", "r²SCAN+U can choose the wrong magnetic order, or give one to a crystal that really has none.", "A U can give moments to a compound with one d electron that really has none, as it does the metal SrVO₃, and VO₂, whose ions really pair."], "caution": "The crystal's structure or ground state is in some doubt; see the notes after the results.", "values": {"curie_temperature_K": 2.9, "mean_field_temperature_K": 5.7, "curie_weiss_temperature_K": 4.3, "model_keeps_the_order": true, "magnon_bandwidth_meV": 6.3, "spin_wave_stiffness_meV_Å2": 5.6, "exchange_stiffness_pJ_per_m": 0.03, "mean_spins_with_what_they_induce_μB": {"V1": 1.0, "V2": 1.0}, "chief_couplings": [{"pair": "V1–V2", "distance_Å": 3.79, "neighbours": 2, "J_meV": -0.16}, {"pair": "V1–V2", "distance_Å": 5.28, "neighbours": 2, "J_meV": 0.13}, {"pair": "V1–V2", "distance_Å": 5.53, "neighbours": 2, "J_meV": 0.1}, {"pair": "V1–V2", "distance_Å": 6.0, "neighbours": 2, "J_meV": 0.16}, {"pair": "V1–V1", "distance_Å": 4.77, "neighbours": 2, "J_meV": 0.59}, {"pair": "V1–V1", "distance_Å": 4.93, "neighbours": 2, "J_meV": 0.03}, {"pair": "V1–V1", "distance_Å": 5.3, "neighbours": 2, "J_meV": 0.05}, {"pair": "V2–V2", "distance_Å": 4.77, "neighbours": 2, "J_meV": -0.07}, {"pair": "V2–V2", "distance_Å": 4.93, "neighbours": 2, "J_meV": 0.04}, {"pair": "V2–V2", "distance_Å": 7.57, "neighbours": 2, "J_meV": 0.02}]}, "structure": {"cell": {"a": 4.774, "b": 4.93, "c": 7.575, "alpha": 106.74, "beta": 91.8, "gamma": 113.82}, "sites": [["V", "1a", 0, 0, 0], ["V", "1b", 0, 0, 0.5], ["P", "2i", 0.3925, 0.7442, 0.196], ["O", "2i", 0.2409, 0.0863, 0.7707], ["O", "2i", 0.2524, 0.7943, 0.0315], ["O", "2i", 0.2762, 0.859, 0.3699], ["O", "2i", 0.2997, 0.3865, 0.1469], ["F", "2i", 0.2264, 0.3877, 0.519]], "relaxed_in": "r²SCAN+U (U = 1 eV on V)", "starting_structure": "a calculated one from the Alexandria database"}, "ground_state": {"method": "r²SCAN+U", "program": "dft", "energy_above_hull_meV_per_atom": 86, "magnetic_order": "ferromagnetic", "kind_of_order_is_decided_in_this_method": false}, "notes_on_the_results": {"notes": ["They are fitted to E = −Σ J e·e over pairs of unit vectors, so a positive J favours parallel spins. There are 12 couplings, out to 7.6 Å, which take in those of longer bonds. Of the couplings, 2 are too small to tell from none, and taken as none. The fit has no separate term for 3 bonds within that reach, the shortest at 6.19 Å, so their couplings are either missing or taken in by others. The fit misses the energies by 0.01 meV per spin, where those energies span 1.2 meV per spin.", "All of one atom's couplings add up to: V1 +1.80, V2 +0.44 meV.", "In the model this order is stable against every small turn, so no spiral, canting or other order lies lower.", "The magnons are from linear spin-wave theory without anisotropy. Their stiffness is the geometric mean of three principal values that run from 0.63 to 24 meV Å².", "The remaining notes are on the crystal's structure and ground state.", "The crystal lies 86 meV per atom above another structure of this formula, one from the Materials Project in space group C2/c.", "The magnetic order is undecided, since the lowest states are too close to rank with confidence.", "The gap depends on the order: in r²SCAN+U and on the same k-points, another state, with opposed spins and no net moment, has a gap that is 0.19 eV wider."]}, "run_times": {"this_property": ["r²SCAN+U single point, 22 runs (spin-polarised): from 9 s (14 atoms, 144 k-points) to 56 s (28 atoms, 72 k-points) on 16 vCPUs, summing to 9.4 min.", "UppASD, classical Heisenberg Monte Carlo temperature scan with the model's ground state and spin waves (2 spins and 14 couplings per cell, supercells of some thousands of spins): 28 s on 16 vCPUs (AMD EPYC).", "Together these used 2.6 vCPU-hours."]}}